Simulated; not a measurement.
{"fragment": "CH3CH2CH2CH", "formula": "C4H8", "face": "Ru(10-11)", "about": "Part of a network of reactions for the thermal atomic layer deposition of Ru on itself. The slab was cut from the crystal at rev-vdW-DF2's lattice (a = 2.711, c = 4.276 Å), and is 6.5 Å thick, with its lowest 50% of atoms held. In rev-vdW-DF2 its surface energy is 10% above that of the lowest face that was tried, (0001). In rev-vdW-DF2's tests of this slab with Cl, CO and an adatom, a finer k-mesh than the energies' moved an energy of adsorption by up to 0.02 eV (1.0%), a wider cell (where the site was the same) by 0.008 eV (0.4%), and more held layers by 0.09 eV (4.8%), where the percentages are of those energies' mean size.", "method": "Plane-wave PAW DFT. rev-vdW-DF2 made the structures and vibrations, from starts that learned potentials proposed, and r²SCAN+rVV10, optB88-vdW and RPBE are single points on those structures. optB88-vdW is close kin to rev-vdW-DF2, so their agreement shows little, and RPBE has no dispersion, so it binds large fragments too weakly. A star marks what is adsorbed. Each fragment is alone in its cell on a clean face, where a film that grows is crowded and rough. Energies are electronic, with no zero-point energy unless they say so. The slab is Ru56, with its lowest 28 atoms held, in a cell of 0.93 nm² by 25 Å, with a dipole correction. Its k-mesh is 2×2 shifted for structures and 3×3 for energies, which are extrapolated from a Gaussian smearing of 0.2 eV. Each energy had a search for lower electronic states. rev-vdW-DF2's also tested for a magnet, and the other methods have spin only where it found one. Free molecules and solids were relaxed in rev-vdW-DF2 too, in cells and meshes of their own, and each method has one cutoff for them and the slab. Atoms count as bonded within 1.22 times the sum of their covalent radii plus 0.1 Å, and hollows of different stacking aren't told apart. Wavenumbers are with the slab held still, so by the reduced mass the stretch of a bond to one of its atoms is too low, by up to about half where that atom is much the lighter.", "search": "The learned potential PET-MAD relaxed 112 starts, which were made by docking it at random sites. It then tried 64 changes to the lowest. Another learned potential relaxed 144 more starts. DFT relaxed 5 of the proposed structures.", "known_errors": ["Against 9 binding energies of H, O and small molecules on Ru, Rh and Ir, derived from measurements, the mean absolute error was 0.33 eV (29% of the mean size) in rev-vdW-DF2, 0.49 (43%) in r²SCAN+rVV10, 0.33 (29%) in optB88-vdW and 0.29 (25%) in RPBE. In rev-vdW-DF2, all of them were too strong. RPBE's error is mostly that of NH₃ and two alkanes, which it binds too weakly or not at all. In rev-vdW-DF2, 7 differences between them of over 0.2 eV (0.61 on average) were 25% off, and 100% had the right sign. So rev-vdW-DF2 missed our pass mark (0.2 eV and 25%, with differences under 50% off and 85% right in sign). Trends between faces are barely tested. No measured case had a halogen, a precursor or a large ligand, or was on Mo or a compound.", "A random 75 early fragments were searched again, about three times as hard and from another seed. In rev-vdW-DF2 that found a state over 0.1 eV lower (3% of a mean formation energy) in 6 of them, by at most 0.8 eV. The larger ones among them had had about 50 to 65 starts on PET-MAD, where later ones have 112."], "first_starts_that_became_something_else_on_PET-MAD": {"CH3CH2CHCH2*": 2, "cyclo[CH(CH3)CH2CH2]*": 1, "CH3CH2CH2C* + H*": 1}, "formation_energy_eV": {"reaction": "4 CH4(g) → CH3CH2CH2CH* + 4 H2(g)", "rev-vdW-DF2": 1.78, "r²SCAN+rVV10": 1.93, "optB88-vdW": 1.85, "RPBE": 3.12, "range": "1.34 eV, 62% of their mean size (0.15 eV without RPBE)", "signs": "agree"}, "in_rev-vdW-DF2": {"bonded": "C to 3 Ru; H to 1 Ru", "bonds_to_the_slab_Å": {"C1–Ru(s)": [2.06, 2.06, 2.19], "H2–Ru(s)": [1.77]}, "own_bonds_Å": {"C1–H2": 1.24, "C1–C3": 1.52, "C3–C6": 1.54, "C6–C9": 1.52}, "bader_charge_e": -0.37, "bader_charges_e": {"C1": -0.46, "C3": 0.06, "C6": 0.06, "C9": 0.02}, "work_function_eV": {"clean": 5.2, "with_it": 4.63}, "d_band_centre_of_the_bonded_atoms_when_clean_eV": -1.38, "largest_move_of_a_slab_atom_Å": 0.07, "wavenumbers_cm-1": "29 51 94 137 178 244 318 360 404 489 590 750 828 858 977 1038 1051 1060 1194 1229 1282 1320 1361 1408 1419 1439 1444 1461 1793 2899 2906 2912 2951 2960 2976 3005", "poses_and_their_eV_above_it_on_the_structures_mesh": [["C to 3 Ru; H to 1 Ru", 0.0], ["C to 4 Ru; H to 2 Ru", 0.12]], "structure_Å": "C1 0.00 0.00 1.40; H2 -1.24 -0.01 1.51; C3 0.39 -0.01 2.87; H4 1.45 0.26 2.94; H5 -0.19 0.77 3.40; C6 0.17 -1.37 3.57; H7 0.77 -2.13 3.04; H8 0.58 -1.29 4.59; C9 -1.29 -1.81 3.63; H10 -1.93 -1.04 4.10; H11 -1.70 -2.01 2.62; H12 -1.40 -2.74 4.21; Ru(s) -1.44 0.01 -0.24; Ru(s) 0.79 1.35 0.06; Ru(s) 0.79 -1.35 0.05"}, "doubts": ["Some of these results are doubtful; see the notes after them."], "notes_on_the_results": {"doubts": ["In DFT 2 of its 5 starts didn't stay whole, and the lowest of those became CH3CH2CH2C* + H*, so this minimum may be a high and short-lived one, whose energy is no guide to how strongly the face binds it."]}, "run_times": ["a search for a fragment's poses with the learned potential PET-MAD (68 atoms): 344 s on 16 vCPUs (AMD EPYC).", "relaxations with a learned potential, and not DFT (68 atoms): 20 s on one shared H100.", "rev-vdW-DF2 relaxation of a slab, 6 runs (56 to 68 atoms): 27 to 443 s each on 16 vCPUs (AMD EPYC, Intel Xeon).", "rev-vdW-DF2 single point on a slab, with a search for lower electronic states, 3 runs (56 to 68 atoms): 19 to 934 s each on 16 vCPUs (AMD EPYC, Intel Xeon).", "r²SCAN+rVV10 single point on a slab, with a search for lower electronic states, 2 runs (56 to 68 atoms): 107 to 134 s each on 16 vCPUs (AMD EPYC).", "optB88-vdW single point on a slab, with a search for lower electronic states, 2 runs (56 to 68 atoms): 68 to 85 s each on 16 vCPUs (AMD EPYC, Intel Xeon).", "RPBE single point on a slab, with a search for lower electronic states, 2 runs (56 to 68 atoms): 29 to 51 s each on 16 vCPUs (AMD EPYC).", "rev-vdW-DF2 force constants of an adsorbate by finite differences in the DFT code, 2 runs (68 atoms): 537 to 956 s each on 16 vCPUs (AMD EPYC, Intel Xeon)."]}